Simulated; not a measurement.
{"formula": "Sr2Eu2Bi2O", "space_group": "I4/mmm", "property": "band gap", "method": {"name": "HSE06, without phonons or spin–orbit coupling", "program": "our DFT code", "known_error": "In our tests on three rock-salt chalcogenides of divalent europium, HSE06's gap was 1 to 1.5 eV narrower than the measured one, and we have no test on its other compounds."}, "notes": ["The least direct gap is taken within one spin.", "With divalent europium this gap depends on the code: VASP's is usually about 0.3 eV narrower than our DFT code's.", "Spin–orbit coupling, which is left out, may narrow or close this gap.", "In our tests on 266 insulators with bismuth, it took 0.45 eV off the gap in the median, and up to 1.7.", "HSE06 with spin–orbit coupling isn't set up here for magnets.", "Coordinates of k are in the reciprocal axes of the conventional cell.", "The remaining notes are on the crystal's structure and ground state.", "r²SCAN can make the volume of a compound of divalent Eu 5% too small."], "caution": "The crystal's structure or ground state is in some doubt; see the notes after the results.", "structure": {"cell": {"a": 4.928, "c": 17.328}, "sites": [["Sr", "4e", 0, 0, 0.1664], ["Eu", "4c", 0, 0.5, 0], ["Bi", "4e", 0, 0, 0.3632], ["O", "2a", 0, 0, 0]], "relaxed_in": "r²SCAN+rVV10", "starting_structure": "a calculated one, made by putting other elements into a structure from the Materials Project or the Crystallography Open Database and relaxing it with the learned potential PET-OMat"}, "values": {"band_gap_eV": 0.65, "gap_type": "indirect", "valence_top_at": "Γ", "conduction_bottom_at": "zone-boundary point k = (0, 0, 1)", "least_direct_gap_eV": 0.81, "least_direct_gap_at": "zone-boundary point k = (0, 0, 1)", "band_gap_with_spin_orbit_eV": null}, "ground_state": {"method": "r²SCAN+rVV10", "program": "our DFT code", "energy_above_hull_meV_per_atom": 0, "band_gap_eV": 0.0, "band_gap_with_spin_orbit_eV": 0.0, "magnetic_order": "ferromagnetic", "kind_of_order_is_decided_in_this_method": false}, "notes_on_the_results": {"notes": ["Both edges belong to the majority spin.", "The structure was relaxed as a metal's, since r²SCAN+rVV10 leaves it no gap.", "The remaining notes are on the crystal's structure and ground state.", "The magnetic order is undecided, since the lowest states are too close to rank with confidence.", "r²SCAN puts europium's filled 4f states too high, which often closes a gap, and then makes its magnetic order unreliable. In that functional the crystal's electrons nearly fill whole bands, so the real one may well be a semiconductor.", "Spin–orbit coupling takes the ground state's density of states at the Fermi level from 0.07 to 0.20 per eV per atom.", "r²SCAN+rVV10 can choose the wrong magnetic order in a metal."]}, "run_times": {"this_property": ["Our DFT code, HSE06 single point with band energies, 3 runs (7 atoms, 64 k-points, spin-polarised): from 42 s (bands at 3 k-points) to 69 s (bands at 6 k-points) on 16 vCPUs (Intel Xeon), summing to 2.6 min.", "Our DFT code, PBEsol+U single point, 2 runs (7 atoms, 3×3×3 k-mesh, spin-polarised): 6 to 8 s each on 4 vCPUs (Intel Xeon).", "Our DFT code, PBEsol+U search for the lowest filling of the orbitals (7 atoms, 3×3×3 k-mesh, spin-polarised, light settings): 14 s on 4 vCPUs (Intel Xeon).", "Together these used 43 vCPU-minutes."]}}